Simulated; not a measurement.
{"formula": "Cs3TlV2O8", "space_group": "P-3m1", "property": "band gap", "method": {"name": "HSE06, without phonons or spin–orbit coupling, but for the values that name the coupling", "program": "dft", "known_error": "In our tests on 25 oxides of early transition metals to which it gave 2 to 4 eV, HSE06 missed the measured gap, mostly an edge of absorption, by 0.4 eV on average, and was usually too wide."}, "notes": ["The change that spin–orbit coupling makes to the gap is from HSE06 made self-consistent with it."], "values": {"band_gap_eV": 3.98, "gap_type": "indirect, but nearly direct", "valence_top_at": "A", "conduction_bottom_at": "K", "least_direct_gap_eV": 4.0, "least_direct_gap_at": "M", "band_gap_with_spin_orbit_eV": 3.98, "gap_type_with_spin_orbit": "indirect", "least_direct_gap_with_spin_orbit_eV": 4.01}, "structure": {"cell": {"a": 6.071, "c": 8.265}, "sites": [["Cs", "1a", 0, 0, 0], ["Cs", "2d", "1/3", "2/3", 0.2746], ["Tl", "1b", 0, 0, 0.5], ["V", "2d", "1/3", "2/3", 0.7199], ["O", "2d", "1/3", "2/3", 0.9202], ["O", "6i", 0.1763, 0.8237, 0.6555]], "relaxed_in": "r²SCAN", "starting_structure": "a calculated one from the Alexandria database"}, "ground_state": {"method": "r²SCAN", "program": "dft", "energy_above_hull_meV_per_atom": 22, "band_gap_eV": 2.92, "band_gap_with_spin_orbit_eV": 2.93, "magnetic_order": "none"}, "run_times": {"this_property": ["HSE06 single point with band energies, 2 runs (14 atoms): 14 s (18 k-points, bands at 1 k-point) and 39 s (36 k-points, bands at 4 k-points) on 16 vCPUs (Intel Xeon).", "HSE06+SOC single point with band energies (14 atoms, 18 k-points, bands at 1 k-point): 92 s on 16 vCPUs (Intel Xeon).", "Together these used 39 vCPU-minutes."]}}